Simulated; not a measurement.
{"formula": "ZrAgZn2", "space_group": "Cmcm", "property": "orbital make-up of the electronic states", "method": {"name": "r²SCAN, with Löwdin's projections of the states", "program": "our DFT code", "known_error": "In our tests on 61 crystals, our DFT code and VASP agreed within 0.05 eV on a centre and 1 point on a share nine times in ten, but another choice of orbitals often changes a share by 10 to 60% of itself, and typically moves a centre by 0.1 eV, or by 0.3 for an early metal's d and 0.7 for a metal's p."}, "notes": ["Our DFT code projects the states on free atoms' orbitals, made orthogonal by Löwdin's method, and our own script averages over energy, so counts and shares are approximate.", "A shell's centre is the mean energy of the middle 80% of its filled states, over all its element's atoms, and its marks are the means around their 10% and 90% points. Its count includes its share of the bonds, so a formally empty shell has one too.", "In our tests against measurement (in arXiv:1505.05245 and arXiv:2007.11150), r²SCAN put the d states of Zn and Cd 1.6 to 3.2 eV too high.", "Energies are from the Fermi level, and states are counted down to −12 eV, or −17 for Zr 4d and Zn 3d. A shell may have gaps between its marks, so its centre is a mean and needn't be a level. Weight in a distant band can pull a mark far out, and the centre too.", "Densities of states are of both spins, and are converged to about 5%, except beside narrow peaks and in dips. Those at the Fermi level are averaged over about 0.1 eV, so beside a steep edge they take in its tail.", "The rest of the states lies in shells that aren't named, such as most elements' outer s, or in no orbital, as between the atoms. Most metals' empty p shells aren't projected on, so their neighbours' counts and shares take in part of that weight."], "values": {"filled_shells": {"Zr 4d": {"electrons_per_atom": 3.5, "centre_eV": -1.59, "lower_mark_eV": -5.7, "upper_mark_eV": -0.2}, "Ag 4d": {"electrons_per_atom": 9.7, "centre_eV": -5.31, "lower_mark_eV": -6.7, "upper_mark_eV": -4.4}, "Zn 3d": {"electrons_per_atom": 10.0, "centre_eV": -7.29, "lower_mark_eV": -7.7, "upper_mark_eV": -6.5}}, "states_at_the_fermi_level_per_eV_per_atom": 0.61, "mean_states_per_eV_per_atom_in_ranges_from_the_fermi_level": {"−1.5 to 0 eV": 0.62, "−0.3 to 0 eV": 0.91, "0 to 0.3 eV": 0.39, "0 to 1.5 eV": 0.39}, "shares_at_the_fermi_level_percent": {"Zr 4d": 65, "Ag 4d": 3, "Zn 3d": 1, "the rest": 31}, "states_at_the_fermi_level_per_eV_per_atom_of_its_element": {"Zr 4d": 1.58, "Ag 4d": 0.069, "Zn 3d": 0.016}}, "structure": {"cell": {"a": 4.362, "b": 9.929, "c": 6.281}, "sites": [["Zr", "4c", 0, 0.087, 0.25], ["Ag", "4c", 0, 0.7973, 0.25], ["Zn", "8f", 0, 0.3813, 0.0516]], "relaxed_in": "r²SCAN", "starting_structure": "a guess, made by putting other elements into a known structure and scaling its cell"}, "ground_state": {"method": "r²SCAN", "program": "our DFT code", "energy_above_hull_meV_per_atom": 113, "magnetic_order": "none"}, "notes_on_the_results": {"notes": ["Within 1.5 eV of the Fermi level the density of states, per eV and atom and averaged over about 0.1 eV, is highest (1.00) at −0.20 eV. It stays above half of that from −0.88 to +0.08 eV. Within 1.5 eV of the Fermi level it is lowest (0.27) at +0.30 eV."]}, "run_times": {"this_property": ["Our DFT code, r²SCAN single point with density of states (8 atoms, 486 k-points, 3,179-point k-mesh for the density of states): 42 s on 16 vCPUs (Intel Xeon)."]}}